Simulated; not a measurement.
{"formula": "Y3CuIn5", "space_group": "P-62m", "property": "optical response and colour of a metal", "method": {"name": "r²SCAN", "program": "dft", "known_error": "In our tests on 21 metals, its reflectance near 633 nm missed the measured one by 4 percentage points in the median, but by 19 to 28 in copper, TiN and AuAl₂, and in an earlier test by 38 in VN."}, "notes": ["The spectrum is that of independent particles, without local fields or spin–orbit coupling. The free electrons' damping isn't calculated, but taken as 0.1 eV. The transitions between bands are smeared by 0.1 eV, and their lifetimes, which would smooth peaks and dips, are left out.", "A reflectance is a flat surface's at normal incidence, and the colour is that of its mirror reflection in daylight. They and ε are means over polarisations. The film is free-standing and has that mean ε, and the sunlight is AM1.5G. The sphere is far smaller than the wavelength, and a value for a range is a mean over photon energy. The dip is the lowest clear local minimum from 390 to 750 nm, and its place is only rough.", "The lowest plasmon is taken as the first energy at which ε₁ rises through zero with an ε₂ under 2, or under 5 if that zero is sharp. The strongest peak of energy loss can lie far higher. Over 8 eV ε₁ often grazes zero, so the plasmon can be many eV wide, and another zero could have counted. Its energy hasn't been tested against measurement."], "structure": {"cell": {"a": 7.518, "c": 4.398}, "sites": [["Y", "3f", 0.3947, 0, 0], ["Cu", "1a", 0, 0, 0], ["In", "2d", "1/3", "2/3", 0.5], ["In", "3g", 0.7615, 0, 0.5]], "relaxed_in": "r²SCAN", "starting_structure": "a guess, made by putting other elements into another crystal's structure, and relaxing or resizing it with learned potentials"}, "values": {"unscreened_plasma_energy_of_free_electrons_eV": 3.21, "least_unscreened_plasma_energy_over_polarisations_eV": 2.54, "polarisation_of_plasmon_and_onset": "across c", "lowest_plasmon_eV": 12.48, "interband_onset_eV": null, "reflectance_percent": {"450 nm": 52, "550 nm": 49, "633 nm": 49, "650 nm": 50}, "permittivity_at_633_nm": {"ε1": 3.2, "ε2": 19}, "dip_in_reflectance": {"wavelength_nm": 610, "reflectance_percent": 49}, "interband_ε2": {"0.5 eV": 65, "0.75 eV": 40, "1 eV": 28, "1.25 eV": 30, "1.5 eV": 23, "2 eV": 19, "3 eV": 18, "5 eV": 6.6}, "colour_CIELAB": {"L*": 76, "a*": 0, "b*": -2, "C*": 2}, "sunlight_absorbed_by_an_opaque_piece_percent": 44, "daylight_through_a_10_nm_film_percent": 23, "width_of_hyperbolic_range_eV": 0.0, "absorption_of_a_small_sphere_in_water_um2_per_um3": {"400 to 700 nm": 13, "700 to 1350 nm": 5.7}, "mean_interband_ε2_from_800_to_2500_nm": 34}, "ground_state": {"method": "r²SCAN", "program": "dft", "energy_above_hull_meV_per_atom": 5, "magnetic_order": "none"}, "notes_on_the_results": {"notes": ["The free electrons' plasma energy is 3.21 eV (3.5 across c and 2.5 along c). The plasmon is given for light polarised across c, where the crystal conducts best. That polarisation's ε₁ first rises through zero at 1.05 eV, but with an ε₂ of 31 that is too damped to count as a plasmon. The lowest zero that is sharp, or has little loss, is the plasmon at 12.48 eV.", "For light polarised across c, the ε₂ of the transitions between bands is already over 1 at 0.3 eV, the lowest energy that is looked at, so no onset is given. A clear window, in which it stays under 1 just above the plasmon, is looked for only where the plasmon lies under 5 eV.", "At 633 nm, by axis, ε is 4.3 + 23i across c and 0.89 + 11i along c. Depending on the polarisation, it reflects 53% across c and 42% along c, a contrast of 11 points.", "The absorption of a small sphere of it in water has no strong, clear peak between 0.5 and 5 eV, but rises to 82 μm² per μm³ by 5 eV. The sphere's plasmon needs ε₁ near −3.5 and a small ε₂.", "From 2.40 eV to 3.30 eV, ε₁ is negative for one polarisation and positive for another, and that is the widest of several such stretches. But to count as hyperbolic it has to be larger in size than ε₂ in both, and no such range is 0.05 eV wide. Within that stretch it comes nearest at 2.98 eV, where ε is −5.6 + 19i across c and 5.2 + 18i along c."]}, "run_times": {"this_property": ["r²SCAN single point with independent-particle optics (9 atoms, 360 k-points, 137 bands, k·p interpolation between the k-points): 76 s on 4 vCPUs (AMD EPYC)."]}}